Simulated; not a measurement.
{"formula": "ZrRuAl3", "space_group": "Pm-3m", "property": "Bader charges", "method": {"name": "r²SCAN, with Bader's analysis of the density", "program": "our DFT code", "known_error": "In our tests on over 100 crystals, our DFT code's and VASP's mean charges of an element differed by 0.01 e in the median, and by about 0.3 e at most, in perchlorates, where our DFT code's match a calculation with all the electrons."}, "notes": ["Sites are numbered by element in the order of the structure's list, and are given only where an element's atoms differ by 0.05 e or more.", "A Bader charge is not an oxidation state: in a salt it's usually smaller, and in an alloy it also counts how the atoms share the space.", "Our own script averages the atoms' charges, and gives any maximum of the density on a bond between two like atoms of a non-metal or metalloid to those atoms.", "Electrons between the atoms, as in an electride, count as an atom's unless the density has a maximum there."], "structure": {"cell": {"a": 6.255}, "sites": [["Zr", "3c", 0, 0.5, 0.5], ["Ru", "3d", 0.5, 0, 0], ["Al", "1b", 0.5, 0.5, 0.5], ["Al", "8g", 0.2124, 0.2124, 0.2124]], "relaxed_in": "r²SCAN", "starting_structure": "a calculated one from the Alexandria database"}, "values": {"mean_charges_e": {"Zr": 1.29, "Ru": -4.15, "Al": 0.95}, "charges_of_unlike_sites_e": {"Al1": -0.68, "Al2": 1.16}, "mean_basin_volumes_Å3": {"Zr": 15.3, "Ru": 32.1, "Al": 11.4}}, "ground_state": {"method": "r²SCAN", "program": "our DFT code", "energy_above_hull_meV_per_atom": 73, "magnetic_order": "none"}, "run_times": {"this_property": ["Our DFT code, r²SCAN single point with Bader charges (15 atoms, 500 k-points): 57 s on 4 vCPUs (Intel Xeon)."]}}